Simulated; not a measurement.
{"formula": "Ga4SbAs3", "space_group": "P-43m", "property": "band gap's change with temperature", "method": {"name": "the non-adiabatic theory of Allen, Heine and Cardona, with r²SCAN's electrons and harmonic phonons from displaced atoms in a supercell, and a learned potential's thermal expansion", "program": "VASP 6.6.1, with our DFT code for the Born charges, the electronic permittivity and the expansion's effect on the gap; UPET 0.3.1 for the learned potentials; phonopy 4.13.0 to test the phonons; and our own scripts for the force constants, the longest polar waves, Fröhlich's estimate and the expansion", "known_error": "In our tests on tetrahedral group IV, III–V and II–VI semiconductors, 12 slopes near 300 K were typically 12% off measurement, mostly too gentle, and 15 zero-point shifts 40% off (most against the values in Miglio et al., arXiv:2011.12765), mostly too large in size, but other crystals may err far more: in LiH the method missed nearly all of the gap's measured fall from 0 to 300 K."}, "notes": ["Each shift, and each change of the cell, is from the static crystal, whose atoms are at rest. A band edge's shift is positive upward in energy. The edges' wave vectors are the ground state's, and a real or warm crystal may order its valleys otherwise. Excitons, spin–orbit coupling and the phonons' anharmonicity are left out.", "The thermal expansion is by the quasi-harmonic approximation to first order, in the learned potential PET-OMAD, on a structure that the potential relaxed and DFT didn't. Its strains are put on the cell that is given, and DFT gives their effect on the gap.", "Such potentials' expansions are typically 10 to 20% off measurement, and sometimes far more.", "The phonons were calculated in one supercell, of 64 atoms and with one wave vector for its electrons, and interpolated to a mesh of 16×16×16, with a correction for longer polar waves.", "With Sb, spin–orbit coupling can change an edge and its shift.", "The vibrations are calculated without rVV10, in the cell that was relaxed with it.", "Fröhlich's binding, αħω, is what the field of the polar phonons alone would give a carrier at its band edge, and is only for comparison. Its mass is the square of the mean of √m over directions and over the edge's bands, a polar phonon's energy from the edge.", "The gap at 300 K is the ground state's gap without spin–orbit coupling plus the shift, so it has that gap's error.", "The remaining notes are on the crystal's structure and ground state.", "The ground state's two gaps alone don't show whether spin–orbit coupling has inverted the bands.", "With spin–orbit coupling a gap in r²SCAN+rVV10 is usually too narrow, unless the bands are inverted, so it needn't be nearer the real one than the gap without."], "caution": "The crystal's structure or ground state is in some doubt; see the notes after the results.", "values": {"slope_at_300_K_meV_per_K": -0.3, "zero_point_shift_meV": -46, "shift_at_300_K_meV": -107, "change_from_0_to_300_K_meV": -61, "band_gap_at_300_K_in_r²SCAN+rVV10_eV": 0.36, "by_vibrations_at_a_fixed_lattice": {"slope_at_300_K_meV_per_K": -0.22, "zero_point_shift_meV": -29, "shift_at_300_K_meV": -76}, "by_thermal_expansion": {"slope_at_300_K_meV_per_K": -0.09, "zero_point_shift_meV": -17, "shift_at_300_K_meV": -30}, "valence_edge_at_a_fixed_lattice": {"at": "Γ", "slope_at_300_K_meV_per_K": 0.12, "zero_point_shift_meV": 17, "shift_at_300_K_meV": 44}, "conduction_edge_at_a_fixed_lattice": {"at": "Γ", "slope_at_300_K_meV_per_K": -0.09, "zero_point_shift_meV": -11, "shift_at_300_K_meV": -32}, "frohlich_coupling": {"hole": 0.11, "electron": 0.038}, "frohlich_binding_meV": {"hole": 4, "electron": 1}, "frohlich_mass_m_e": {"hole": 0.32, "electron": 0.041}, "mean_electronic_permittivity": 13.0, "mean_static_permittivity": 14.8, "mean_polar_phonon_meV": 34, "mean_phonon_meV": 21, "rms_displacement_along_one_axis_pm": {"Ga": {"0 K": 4.3, "300 K": 9.5}, "As": {"0 K": 4.1, "300 K": 8.7}, "Sb": {"0 K": 3.7, "300 K": 8.8}}, "volume_change_in_a_learned_potential_percent": {"0 K": 0.39, "300 K": 0.7}}, "measured": ["Measured on GaAs0.75Sb0.25 (alloy, F-43m): band gap 1.08 eV (film, 300 K, photoemission)."], "structure": {"cell": {"a": 5.764}, "sites": [["Ga", "4e", 0.2584, 0.2584, 0.2584], ["Sb", "1a", 0, 0, 0], ["As", "3c", 0, 0.5, 0.5]], "relaxed_in": "r²SCAN+rVV10", "starting_structure": "an ordered model of a disordered alloy, made by putting other elements into a structure from the Materials Project or the Crystallography Open Database and relaxing it with the learned potential PET-OMat"}, "ground_state": {"method": "r²SCAN+rVV10", "program": "our DFT code", "energy_above_hull_meV_per_atom": 29, "band_gap_eV": 0.46, "band_gap_with_spin_orbit_eV": 0.32, "magnetic_order": "none"}, "notes_on_the_results": {"notes": ["A second learned potential, PET-MAD, gives its own expansion, likewise of a structure that it relaxed, which moves the gap by −17 meV at 0 K and −35 meV at 300 K, with a slope of −0.102 meV/K.", "Halving that mesh moves the shifts at 0 and 300 K by 3 and 2 meV, and the slope by 0.00 meV/K.", "In VASP's runs for the vibrations, the gap between the wave vectors of the ground state's edges is 0.47 eV before any shift.", "The remaining notes are on the crystal's structure and ground state.", "In r²SCAN+rVV10, a gap as narrow as this crystal's is often half the real one, or less."]}, "run_times": {"this_property": ["Our DFT code, r²SCAN single point (8 atoms, 256 k-points): 8 s on 4 vCPUs (AMD EPYC).", "Our DFT code, r²SCAN DFPT permittivity and Born charges with their ground state (8 atoms, 256 k-points, 256-point k-mesh for the density and further k-points of its own for the field's response): 22 s on 16 vCPUs (AMD EPYC).", "The learned potential PET-OMAD, relaxation, and quasi-harmonic phonons in supercells (8-atom unit cell): 40 s on 4 vCPUs (Intel Xeon).", "Our DFT code, r²SCAN+rVV10 single point, 7 runs (8 atoms, 256 k-points): 7 to 9 s each on 4 vCPUs (AMD EPYC), summing to 55 s.", "Our DFT code, r²SCAN+rVV10 single point with band energies, 8 runs (8 atoms): from 6 s (128 k-points, bands at 2 k-points) to 12 s (128 k-points, bands at 26 k-points) on 4 vCPUs (AMD EPYC), summing to 75 s.", "The learned potential PET-MAD, relaxation, and quasi-harmonic phonons in supercells (8-atom unit cell): 61 s on 4 vCPUs (Intel Xeon)."]}}